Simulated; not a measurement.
{"formula": "Ca(N2H4)2(BH4)2", "space_group": "C2/m", "property": "orbital make-up of the electronic states", "method": {"name": "r²SCAN+rVV10, with Löwdin's projections of the states", "program": "our DFT code", "known_error": "In our tests on 61 crystals, our DFT code and VASP agreed within 0.05 eV on a centre and 1 point on a share nine times in ten, but another choice of orbitals often changes a share by 10 to 60% of itself, and typically moves a centre by 0.1 eV, or by 0.3 for an early metal's d and 0.7 for a metal's p."}, "notes": ["Our DFT code projects the states on free atoms' orbitals, made orthogonal by Löwdin's method, and our own script averages over energy, so counts and shares are approximate.", "A shell's centre is the mean energy of the middle 80% of its filled states, over all its element's atoms, and its marks are the means around their 10% and 90% points. Its count includes its share of the bonds, so a formally empty shell has one too.", "What a shell has below the lowest energy that is counted, as in the 2s bands of N, O and F, is left out, so its count can be short.", "Energies are from the valence-band top, and states are counted down to −12 eV. A shell may have gaps between its marks, so its centre is a mean and needn't be a level. Weight in a distant band can pull a mark far out, and the centre too.", "The shares of the highest filled and the lowest empty state are means over any states that are degenerate with them. Those within 0.3 eV can differ, since a flatter band nearby can outweigh that state.", "The rest of the states lies in shells that aren't named, such as most elements' outer s, or in no orbital, as between the atoms. Most metals' empty p shells aren't projected on, so their neighbours' counts and shares take in part of that weight.", "The empty d shell of Ca is projected on for the shares, and not for the counts.", "The d shell of Ca is wide enough to take in part of the neighbours' states, so its weight in the filled states can be too high.", "The remaining notes are on the crystal's structure and ground state.", "The gap in r²SCAN+rVV10 is typically 20 to 30% too narrow, by our tests."], "structure": {"cell": {"a": 9.799, "b": 8.539, "c": 4.561, "beta": 109.42}, "sites": [["Ca", "2a", 0, 0, 0], ["B", "4i", 0.2877, 0, 0.0165], ["N", "8j", 0.0479, 0.2095, 0.4087], ["H", "4i", 0.2923, 0, 0.7516], ["H", "4i", 0.4087, 0, 0.2072], ["H", "8j", 0.0456, 0.3181, 0.3124], ["H", "8j", 0.1493, 0.1949, 0.5643], ["H", "8j", 0.224, 0.118, 0.0556]], "relaxed_in": "r²SCAN+rVV10", "starting_structure": "a calculated one from the Materials Cloud three-dimensional crystals database, as copied in the data set Massive Atomic Diversity"}, "values": {"filled_shells": {"B 2p": {"electrons_per_atom": 2.8, "centre_eV": -0.82, "lower_mark_eV": -1.6, "upper_mark_eV": -0.3}, "N 2p": {"electrons_per_atom": 3.9, "centre_eV": -3.89, "lower_mark_eV": -6.8, "upper_mark_eV": -0.4}, "H 1s": {"electrons_per_atom": 0.7, "centre_eV": -3.06, "lower_mark_eV": -6.8, "upper_mark_eV": -0.4}}, "shares_within_0.3_eV_of_the_valence_band_top_percent": {"N 2p": 40, "H 1s": 28, "B 2p": 25, "Ca 3d": 2, "the rest": 5}, "shares_within_0.3_eV_of_the_conduction_band_bottom_percent": {"Ca 3d": 44, "H 1s": 20, "B 2p": 9, "N 2p": 7, "the rest": 20}, "shares_of_the_highest_filled_state_percent": {"N 2p": 42, "H 1s": 28, "B 2p": 25, "the rest": 5}, "shares_of_the_lowest_empty_state_percent": {"H 1s": 38, "B 2p": 13, "N 2p": 13, "the rest": 37}}, "ground_state": {"method": "r²SCAN+rVV10", "program": "our DFT code", "energy_above_hull_meV_per_atom": 180, "magnetic_order": "none"}, "run_times": {"this_property": ["Our DFT code, r²SCAN+rVV10 single point with density of states, 2 runs (23 atoms, 96 k-points, 1,053-point k-mesh for the density of states): 18 to 21 s each on 16 vCPUs (AMD EPYC).", "Of these, the runs added for the analysis of the shells (methods run: r²SCAN+rVV10) used 4.8 vCPU-minutes.", "Of these, the runs added for the analysis of the band edges (methods run: r²SCAN+rVV10) used 5.6 vCPU-minutes.", "A calculation may also rest on runs that weren't added for it."]}}